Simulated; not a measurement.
{"formula": "RbSn2Cl5", "space_group": "I4/mcm", "property": "Raman spectrum", "method": {"name": "harmonic modes at Γ, from force constants by displacements in r²SCAN+rVV10, and Born charges and Raman tensors by perturbation theory in r²SCAN, with Placzek's formula for a powder's areas at 532 nm and 300 K, off resonance", "program": "The DFT code, with our own scripts for the modes, their symmetries and their areas", "known_error": "In our tests on 40 insulators, half of 110 measured Raman lines were met within 1.4%, and nine in ten within 7%; the line of largest area was the one that is measured strongest in 8 of 10 crystals (whose spectra we took from memory), and no efficiency was set against a measured one."}, "notes": ["Strongest means of largest area. Widths aren't calculated, and a narrow line may stand taller.", "Only a few kinds of bond are examined in naming a mode's motion, so it may also stretch others.", "Wavevectors q are in the reciprocal axes of the conventional cell.", "The values leave out spin–orbit coupling.", "The remaining notes are on the crystal's structure and ground state.", "The gap of a halide in r²SCAN+rVV10 is typically 25 to 35% too narrow, by our tests."], "caution": "Some of these results are doubtful; see the notes after them.", "values": {"lines_allowed_by_symmetry": 13, "strongest_line_cm-1": 119, "strongest_line_percent_of_area": 37, "strongest_line_efficiency_1e-9_per_cm_per_sr": 520, "total_efficiency_1e-9_per_cm_per_sr": 1400, "lines": [{"frequency_cm-1": 41, "symmetry": "B1g", "area_percent_of_strongest": null, "kinetic_energy_and_motion": "Sn 99%"}, {"frequency_cm-1": 46, "symmetry": "Eg", "area_percent_of_strongest": null, "kinetic_energy_and_motion": "Sn 57%, Rb 32%"}, {"frequency_cm-1": 61, "symmetry": "A1g", "area_percent_of_strongest": 7, "kinetic_energy_and_motion": "Sn 74%, Cl 26%"}, {"frequency_cm-1": 74, "symmetry": "Eg", "area_percent_of_strongest": 2, "kinetic_energy_and_motion": "Rb 54%, Sn 24%, Cl 23%"}, {"frequency_cm-1": 92, "symmetry": "B2g", "area_percent_of_strongest": 40, "kinetic_energy_and_motion": "Sn 75%, Cl 25%"}, {"frequency_cm-1": 110, "symmetry": "Eg", "area_percent_of_strongest": 2, "kinetic_energy_and_motion": "Cl 86%"}, {"frequency_cm-1": 119, "symmetry": "A1g", "area_percent_of_strongest": 100, "kinetic_energy_and_motion": "Cl 82%, Sn 18%"}, {"frequency_cm-1": 121, "symmetry": "Eg", "area_percent_of_strongest": "<1", "kinetic_energy_and_motion": "Cl 98%"}, {"frequency_cm-1": 123, "symmetry": "B1g", "area_percent_of_strongest": 18, "kinetic_energy_and_motion": "Cl 99%"}, {"frequency_cm-1": 133, "symmetry": "B2g", "area_percent_of_strongest": 1, "kinetic_energy_and_motion": "Cl 100%"}, {"frequency_cm-1": 209, "symmetry": "Eg", "area_percent_of_strongest": 2, "kinetic_energy_and_motion": "Cl 81%, Sn 18%; stretches Sn–Cl"}, {"frequency_cm-1": 226, "symmetry": "A1g", "area_percent_of_strongest": 96, "kinetic_energy_and_motion": "Cl 92%; stretches Sn–Cl"}, {"frequency_cm-1": 256, "symmetry": "B2g", "area_percent_of_strongest": 6, "kinetic_energy_and_motion": "Cl 75%, Sn 25%; stretches Sn–Cl"}], "optical_modes_by_where_symmetry_allows_them": {"Raman": "3A1g + 2B1g + 3B2g + 5Eg", "infrared": "4A2u + 7Eu", "neither Raman nor infrared": "2A1u + 3A2g + 3B1u + B2u"}, "mean_electronic_permittivity": 3.92}, "structure": {"cell": {"a": 7.99, "c": 14.056}, "sites": [["Rb", "4a", 0, 0, 0.25], ["Sn", "8h", 0.1751, 0.6751, 0], ["Cl", "4c", 0, 0, 0], ["Cl", "16l", 0.1669, 0.6669, 0.3665]], "relaxed_in": "r²SCAN+rVV10", "starting_structure": "a calculated one from the Materials Cloud three-dimensional crystals database, as copied in the data set Massive Atomic Diversity"}, "ground_state": {"method": "r²SCAN+rVV10", "program": "dft", "energy_above_hull_meV_per_atom": 0, "magnetic_order": "none"}, "notes_on_the_results": {"notes": ["Its lines under 50 cm⁻¹ aren't counted among the strongest, in the shares or in the efficiencies. They lie close to the laser's own line, and their areas go nearly as the inverse square of an unsure frequency. As calculated, and in percent of the strongest line above 50 cm⁻¹, those areas are 7 at 41 and 4 at 46 cm⁻¹.", "The line at 226 cm⁻¹ is 96% as strong as the strongest, so a small error could make them change places.", "In the vibration at 119 cm⁻¹, with the largest move of an atom taken as 0.1 Å, the first-order changes of length include +0.01 to +0.05 Å for Sn–Cl (2.59 to 2.95 Å long, and changing most at 2.59) and 0.00 to +0.05 Å for Rb–Cl (3.40 to 3.51 Å long, and changing most at 3.40).", "For the three strongest lines above 50 cm⁻¹, the sites with at least 15% of the kinetic energy are: Cl2 (82%) and Sn (18%) in the A1g line at 119 cm⁻¹; Cl2 (92%) in the A1g line at 226 cm⁻¹; Sn (75%) and Cl2 (25%) in the B2g line at 92 cm⁻¹. An element's sites are numbered in the structure's order.", "The lowest frequency is too near zero to tell whether the crystal would distort, since for such a vibration a real one under 20 cm⁻¹ can't be told from an imaginary one.", "An imaginary mode, Eu at 14i cm⁻¹, isn't Raman-active, and so isn't among the lines.", "Its harmonic spectrum, by frozen waves, has a mode of 19i cm⁻¹ at q = (1/2, 1/2, 0), so the crystal may distort at 0 K, and all of this is for the undistorted structure."]}, "run_times": {"this_property": ["r²SCAN+rVV10 finite-difference Γ-point phonons with their ground state (16 atoms, 3×3×3 k-mesh): 37 s on 16 vCPUs (AMD EPYC).", "r²SCAN DFPT permittivity and Born charges with their ground state (16 atoms, 3×3×3 k-mesh, further k-points of its own for the field's response): 33 s on 16 vCPUs (AMD EPYC).", "r²SCAN DFPT Raman tensors and χ⁽²⁾ with their ground state (16 atoms, 2×2×2 k-mesh, 5×5×5 k-mesh for the density and further k-points of its own for the field's response): 75 s on 16 vCPUs (AMD EPYC).", "Together these used 39 vCPU-minutes."]}}